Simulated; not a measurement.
{"formula": "C18H18Cl2O", "space_group": "P-1", "property": "spin–orbit splittings at the band edges", "method": {"name": "r²SCAN with spin–orbit coupling", "program": "dft", "known_error": "In our tests on 11 semiconductors with no atom heavier than tellurium, r²SCAN's split-off energies were typically 5% under the measured ones (in Carrier and Wei, arXiv:cond-mat/0403409), while its gaps are usually too narrow, and its spin splittings have had only one test against measurement (Sakano et al., arXiv:1205.3005)."}, "notes": ["The bands, and so the gap, were made self-consistent with spin–orbit coupling, with no atom moved.", "The crystal has an inversion, which with time reversal keeps every level twofold, so no band's spins are split.", "Coordinates of k are in the reciprocal axes of the conventional cell.", "The remaining notes are on the crystal's structure and ground state.", "In a crystal of molecules, the gap in r²SCAN+rVV10 was typically 35 to 45% narrower than by G₀W₀ in our tests."], "structure": {"cell": {"a": 7.848, "b": 8.6, "c": 12.641, "alpha": 96.8, "beta": 107.08, "gamma": 110.68}, "sites": [["C", "2i", 0.0043, 0.1946, 0.4488], ["C", "2i", -0.0036, 0.9396, 0.8474], ["C", "2i", 0.0287, 0.8997, 0.6578], ["C", "2i", 0.0397, 0.1768, 0.2629], ["C", "2i", 0.1072, 0.3712, 0.4776], ["C", "2i", 0.1425, 0.357, 0.2923], ["C", "2i", 0.1741, 0.4507, 0.3994], ["C", "2i", 0.2127, 0.752, 0.2638], ["C", "2i", 0.2157, 0.4454, 0.206], ["C", "2i", 0.2845, 0.7525, 0.1676], ["C", "2i", 0.3258, 0.6449, 0.2512], ["C", "2i", 0.3528, 0.3752, 0.1741], ["C", "2i", 0.3531, 0.3556, 0.0633], ["C", "2i", 0.4114, 0.7692, 0.8888], ["C", "2i", 0.4068, 0.7452, 0.7768], ["C", "2i", 0.476, 0.3262, 0.2541], ["C", "2i", 0.4698, 0.2834, 0.0321], ["C", "2i", 0.4666, 0.2907, 0.6655], ["H", "2i", 0.0448, 0.5721, 0.877], ["H", "2i", -0.03, 0.114, 0.0794], ["H", "2i", 0.0504, 0.8692, 0.4916], ["H", "2i", 0.1329, 1.0359, 0.1569], ["H", "2i", 0.1078, 0.0381, 0.6807], ["H", "2i", 0.1342, 0.4476, 0.5602], ["H", "2i", 0.1158, 1.063, 0.8625], ["H", "2i", 0.1748, 0.686, 0.0833], ["H", "2i", 0.2505, 0.5892, 0.4229], ["H", "2i", 0.2575, 0.3921, 0.0003], ["H", "2i", 0.3234, 0.8288, 0.9136], ["H", "2i", 0.3126, 0.7834, 0.7137], ["H", "2i", 0.4045, 0.8696, 0.1735], ["H", "2i", 0.4033, 0.152, 0.6326], ["H", "2i", 0.377, 0.323, 0.7083], ["H", "2i", 0.4766, 0.3397, 0.3406], ["H", "2i", 0.4663, 0.2677, 0.9449], ["H", "2i", 0.4572, 0.3488, 0.5929], ["O", "2i", 0.0539, 0.4032, 0.1023], ["Cl", "2i", 0.0428, 0.3457, 0.7645], ["Cl", "2i", 0.3211, 0.9382, 0.3764]], "relaxed_in": "r²SCAN+rVV10", "starting_structure": "a measured one from the Crystallography Open Database"}, "values": {"r²SCAN_gap_without_the_coupling_eV": 4.33, "r²SCAN_gap_with_the_coupling_eV": 4.33, "valence_top_at": "near k = (0.25, 0.25, 0.08)", "conduction_bottom_at": "zone-boundary point k = (0.5, 0, −0.5)", "valence_spin_splitting_meV": 0, "valence_spin_splitting_coefficient_α_eV_Å": 0, "conduction_spin_splitting_meV": 0, "conduction_spin_splitting_coefficient_α_eV_Å": 0}, "ground_state": {"method": "r²SCAN+rVV10", "program": "dft", "energy_above_hull_meV_per_atom": 189, "magnetic_order": "none"}, "notes_on_the_results": {"notes": ["Without the coupling, neither edge is a threefold level that lies clear of the other bands, so no split-off energy is given.", "The remaining notes are on the crystal's structure and ground state.", "Its volume ends 8% smaller than in the measured structure from which it began. The calculation leaves out thermal and zero-point expansion."]}, "run_times": {"this_property": ["r²SCAN single point, 2 runs (78 atoms): 18 s (18 k-points) and 35 s (60 k-points) on 16 vCPUs (Intel Xeon).", "r²SCAN single point with band energies, 3 runs (78 atoms, 18 k-points): from 19 s (bands at 15 k-points) to 59 s (bands at 96 k-points) on 16 vCPUs (Intel Xeon), summing to 2.0 min.", "r²SCAN+SOC single point with band energies (78 atoms, 18 k-points, with a search for the band edges over many further k-points): 41 s on 16 vCPUs (Intel Xeon).", "Together these used 58 vCPU-minutes."]}}